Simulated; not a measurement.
{"formula": "K3Tl2GaBr6", "space_group": "C2/m", "property": "relaxed structure and formation energy", "method": {"name": "r²SCAN+rVV10", "program": "our DFT code"}, "notes": ["A learned potential took the relaxation's first steps, and DFT finished it. No distortion of lower symmetry was looked for, except any that an order of spins or orbitals brings, so the crystal may be unstable against one.", "The values with spin–orbit coupling rest on a further run, with no atom moved. All the others leave it out. In our tests on six compounds, our DFT code and VASP differed by 0.01 eV per atom on average in the coupling's effect on the formation energy.", "The hull is built from a list of measured and predicted phases of these elements, in the same method. Most of those were relaxed by a learned potential and then loosely by DFT, which in a few left the potential's cell as it was.", "Without spin–orbit coupling, which lowers free atoms of Tl, Pb, Bi and Po, the cohesive energy is too high.", "A label such as K1 counts that element's sites, in the structure's order.", "The formation energy is relative to bcc K, hcp Tl, α-Ga and solid Br₂.", "Our list of phases has no other structure of this formula, so none was compared.", "Without spin–orbit coupling, the gap in r²SCAN+rVV10 of a halide of Tl or Pb is typically about 10% too narrow.", "With spin–orbit coupling a gap in r²SCAN+rVV10 is usually too narrow, so it needn't be nearer the real one than the gap without."], "structure": {"cell": {"a": 20.128, "b": 4.595, "c": 9.255, "beta": 103.73}, "sites": [["K", "2a", 0, 0, 0], ["K", "4i", 0.3321, 0, 0.6644], ["Tl", "4i", 0.3346, 0, 0.1674], ["Ga", "2c", 0, 0, 0.5], ["Br", "4i", 0.1633, 0, 0.5774], ["Br", "4i", 0.1646, 0, 0.0893], ["Br", "4i", 0.498, 0, 0.7406]], "relaxed_in": "r²SCAN+rVV10", "before_relaxation": {"source": "a calculated one from the Alexandria database", "space_group": "C2/m", "cell": {"a": 20.526, "b": 4.713, "c": 9.426, "beta": 103.19}, "sites": [["K", "2a", 0, 0, 0], ["K", "4i", 0.3324, 0, 0.6658], ["Tl", "4i", 0.3347, 0, 0.169], ["Ga", "2c", 0, 0, 0.5], ["Br", "4i", 0.1619, 0, 0.5757], ["Br", "4i", 0.1642, 0, 0.0871], ["Br", "4i", 0.4984, 0, 0.7367]]}}, "values": {"formation_energy_eV_per_atom": -1.364, "energy_above_hull_meV_per_atom": 63, "cohesive_energy_eV_per_atom": 2.98, "band_gap_eV": 3.43, "gap_is_direct": true, "least_direct_gap_eV": 3.43, "density_g_per_cm3": 4.29, "volume_Å3_per_atom": 34.65, "magnetic_order": "none", "formation_energy_with_spin_orbit_eV_per_atom": -1.333, "band_gap_with_spin_orbit_eV": 3.28, "least_direct_gap_with_spin_orbit_eV": 3.28, "dimensions_of_bonding": 3, "is_polar": false, "nearest_neighbours_Å": {"Ga–Br": 3.19, "K–Br": 3.22, "Tl–Br": 3.28}, "neighbours": {"K1": "6 Br (2 at 3.22 and 4 at 3.32 Å) [KBr₆ octahedron]", "K2": "6 Br at 3.22 to 3.30 Å [KBr₆ octahedron]", "Tl": "6 Br at 3.28 to 3.32 Å [TlBr₆ octahedron]", "Ga": "6 Br (2 at 3.19 and 4 at 3.21 Å) [GaBr₆ octahedron]", "Br1": "1 Ga at 3.19 Å, 3 K (2 at 3.22 and 1 at 3.30 Å) and 2 Tl at 3.29 Å", "Br2": "3 K (1 at 3.22 and 2 at 3.23 Å) and 3 Tl (2 at 3.31 and 1 at 3.32 Å)", "Br3": "2 Ga at 3.21 Å, 3 K (1 at 3.24 and 2 at 3.32 Å) and 1 Tl at 3.28 Å"}, "lowest_mixture_of_other_formulas": [{"formula": "KBr", "space_group": "Fm-3m", "share_of_atoms": 0.417, "formation_energy_eV_per_atom": -1.979, "structure_is_from": "the Materials Project"}, {"formula": "TlBr", "space_group": "Pm-3m", "share_of_atoms": 0.333, "formation_energy_eV_per_atom": -0.954, "structure_is_from": "the Materials Project"}, {"formula": "KGaBr3", "space_group": "P2_1/c", "share_of_atoms": 0.208, "formation_energy_eV_per_atom": -1.361, "structure_is_from": "OQMD"}, {"formula": "Ga", "share_of_atoms": 0.042}], "energy_above_that_mixture_meV_per_atom": 63}, "notes_on_the_results": {"notes": ["Through its 6 Br, Tl shares edges with 4 Tl and 2 Ga. Through its 6 Br, Ga shares edges with 4 Tl and 2 Ga. That count leaves out K.", "No moments survive from a start with parallel spins.", "The band gap is direct, at the zone-boundary point k = (1, 0, −0.5). Here k is in the reciprocal axes of the conventional cell."], "on_the_method": {"known_error": "On compounds with a large volume per atom in our tests, it missed measured formation enthalpies by 0.06 eV per atom and volumes by 1.7% on average. Its competing phases and elements may have used any of our builds. Put on one zero, their energies agreed within 0.13 meV per atom in nine of ten, but about one magnetic run in fifty ended in another state."}}, "run_times": {"relaxation_and_ground_state": ["The learned potential PET-MAD, first guess at the structure, which DFT may not use (12 atoms): 27 s on 4 vCPUs (AMD EPYC).", "Our DFT code, r²SCAN+rVV10 single point, 2 runs (12 atoms): 9 s (15 k-points) and 28 s (24 k-points, spin-polarised) on 4 vCPUs (Intel Xeon).", "Our DFT code, r²SCAN+rVV10 relaxation, 2 runs (12 atoms): 5 s (24 k-points, 6 steps) and 17 s (96 k-points, 2 steps) on 16 vCPUs.", "Our DFT code, r²SCAN+rVV10 single point with band energies, 3 runs (12 atoms, 24 k-points): from 4 s (bands at 37 k-points) to 9 s (bands at 33 k-points) on 16 vCPUs, summing to 18 s.", "Our DFT code, r²SCAN+rVV10+SOC single point with band energies, 2 runs (12 atoms, 15 k-points): 18 s (bands at 11 k-points) and 24 s (with a search for the band edges over many further k-points) on 16 vCPUs (Intel Xeon).", "Together these used 26 vCPU-minutes."]}}